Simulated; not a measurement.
{"formula": "Rb3CuSe2", "space_group": "R-3c", "property": "orbital make-up of the electronic states", "method": {"name": "r²SCAN+rVV10, with Löwdin's projections of the states", "program": "our DFT code", "known_error": "In our tests on 61 crystals, our DFT code and VASP agreed within 0.05 eV on a centre and 1 point on a share nine times in ten, but another choice of orbitals often changes a share by 10 to 60% of itself, and typically moves a centre by 0.1 eV, or by 0.3 for an early metal's d and 0.7 for a metal's p."}, "notes": ["Our DFT code projects the states on free atoms' orbitals, made orthogonal by Löwdin's method, and our own script averages over energy, so counts and shares are approximate.", "A shell's centre is the mean energy of the middle 80% of its filled states, over all its element's atoms, and its marks are the means around their 10% and 90% points. Its count includes its share of the bonds, so a formally empty shell has one too.", "Energies are from the valence-band top, and states are counted down to −12 eV, or −17 for Rb 4p and Se 4p. A shell may have gaps between its marks, so its centre is a mean and needn't be a level. Weight in a distant band can pull a mark far out, and the centre too.", "The shares of the highest filled and the lowest empty state are means over any states that are degenerate with them. Those within 0.3 eV can differ, since a flatter band nearby can outweigh that state.", "These states are calculated without spin–orbit coupling, which would split Rb 4p and Se 4p.", "The remaining notes are on the crystal's structure and ground state.", "r²SCAN+rVV10 puts Cu's and Ag's filled d levels too high, so such a compound's gap is typically 0.6 to 1.1 eV too narrow, and can close."], "caution": "Some of these results are doubtful; see the notes after them.", "structure": {"cell": {"a": 9.266, "c": 17.988}, "sites": [["Rb", "18e", 0.2837, 0, 0.25], ["Cu", "6b", 0, 0, 0], ["Se", "12c", 0, 0, 0.1245]], "relaxed_in": "r²SCAN+rVV10", "starting_structure": "a calculated one from the Open Quantum Materials Database"}, "values": {"filled_shells": {"Rb 4p": {"electrons_per_atom": 6.0, "centre_eV": -11.0, "lower_mark_eV": -11.3, "upper_mark_eV": -10.7}, "Cu 3d": {"electrons_per_atom": 9.8, "centre_eV": -1.29, "lower_mark_eV": -2.3, "upper_mark_eV": -0.3}, "Se 4p": {"electrons_per_atom": 5.3, "centre_eV": -1.3, "lower_mark_eV": -2.8, "upper_mark_eV": -0.1}}, "shares_within_0.3_eV_of_the_valence_band_top_percent": {"Se 4p": 58, "Cu 3d": 37, "the rest": 6}, "shares_within_0.3_eV_of_the_conduction_band_bottom_percent": {"Cu 3d": 8, "Se 4p": 8, "the rest": 84}, "shares_of_the_highest_filled_state_percent": {"Se 4p": 62, "Cu 3d": 34, "the rest": 4}, "shares_of_the_lowest_empty_state_percent": {"Cu 3d": 9, "Se 4p": 5, "the rest": 86}}, "ground_state": {"method": "r²SCAN+rVV10", "program": "our DFT code", "energy_above_hull_meV_per_atom": 0, "magnetic_order": "none"}, "notes_on_the_results": {"notes": ["The highest energy at which Rb 4p holds most of the states is −10.48 eV, and the next band begins 7.10 eV above that.", "The rest of the states lies in shells that aren't named, such as most elements' outer s, or in no orbital, as between the atoms. At the conduction-band bottom it is so large that the named shells are a poor description. Most metals' empty p shells aren't projected on, so their neighbours' counts and shares take in part of that weight."]}, "run_times": {"this_property": ["Our DFT code, r²SCAN+rVV10 single point with density of states (12 atoms, 4×4×4 k-mesh, 8×8×8 k-mesh for the density of states): 42 s on 16 vCPUs (Intel Xeon)."]}}